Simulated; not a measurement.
{"formula": "RbNi4(PO4)3", "space_group": "Pnnm", "property": "band gap", "method": {"name": "HSE06, without phonons or spin–orbit coupling", "program": "dft", "known_error": "In our tests on 44 magnetic insulators of 3d metals, HSE06 missed the measured gap, mostly an edge of absorption, by 0.7 eV on average, and was usually too wide."}, "notes": ["The least direct gap is taken within one spin.", "Excitations within a partly filled d shell can absorb light far below this gap.", "The remaining notes are on the crystal's structure and ground state.", "r²SCAN+U can choose the wrong magnetic order, or give one to a crystal that really has none."], "structure": {"cell": {"a": 9.491, "b": 16.373, "c": 6.178}, "sites": [["Rb", "4g", 0.1954, 0.0324, 0], ["Ni", "4g", 0.0322, 0.5923, 0], ["Ni", "4g", 0.4876, 0.6431, 0], ["Ni", "8h", 0.2463, 0.7954, 0.2499], ["P", "4g", 0.0484, 0.2221, 0], ["P", "4g", 0.2962, 0.4625, 0], ["P", "4g", 0.4634, 0.1631, 0], ["O", "4g", 0.1114, 0.3115, 0], ["O", "4g", 0.1132, 0.7731, 0], ["O", "4g", 0.1363, 0.4797, 0], ["O", "4g", 0.3676, 0.5445, 0], ["O", "4g", 0.3744, 0.8251, 0], ["O", "4g", 0.3902, 0.2518, 0], ["O", "8h", 0.0838, 0.6184, 0.2987], ["O", "8h", 0.1081, 0.1849, 0.2087], ["O", "8h", 0.157, 0.9082, 0.304]], "relaxed_in": "r²SCAN+U (U = 2.4 eV on Ni)", "starting_structure": "a calculated one from the Materials Project"}, "values": {"band_gap_eV": 4.59, "gap_type": "between opposite spins", "valence_top_at": "Γ", "conduction_bottom_at": "Γ", "least_direct_gap_eV": 4.77, "least_direct_gap_at": "Γ", "sizes_of_the_largest_moments_within_atomic_spheres_μB": {"Ni": 1.73}}, "ground_state": {"method": "r²SCAN+U", "program": "dft", "energy_above_hull_meV_per_atom": 4, "band_gap_eV": 3.45, "magnetic_order": "ferrimagnetic"}, "notes_on_the_results": {"notes": ["The valence top is in the majority spin, and the conduction bottom in the other."]}, "run_times": {"this_property": ["HSE06 single point with band energies (80 atoms, 6 k-points, bands at 3 k-points, spin-polarised): 94 s on 32 vCPUs (Intel Xeon)."]}}